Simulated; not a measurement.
{"property": "how strain changes a hop's barrier", "host": "fcc Rh", "formula": "Rh", "defect": "Nb on a site of Rh paired with a vacancy of Rh", "symbol": "Nb_Rh–v_Rh", "method": "Plane-wave PAW DFT, in a supercell of 108 sites with 4×4×4 k-points, Methfessel–Paxton smearing of 0.2 eV and the defect's own symmetry, at 0 K and without vibrations, dispersion or spin–orbit coupling. The starts are the lowest form and the highest saddle of the lowest path for long-range travel that a search with elastic bands had found in r²SCAN, without strain and with an older build. That path keeps the vacancy within 3.9 Å of the guest. PBEsol relaxed the atoms to 0.005 eV/Å without strain, and to 0.01 at each strain of the series. The saddle, to twice those forces, came from a minimum-mode search on 2×2×2 k-points that tested its curvature and order once but not its ends, and was mostly followed by relaxations across that mode and our own Newton steps along it. r²SCAN and RPBE each moved the atoms again, without strain. Each method has its own lattice and elastic constants, and its cutoff's middle is 390 eV in PBEsol, 450 eV in r²SCAN and 390 eV in RPBE. Each relaxed cell was searched for lower electronic states of that symmetry. A strained one starts from the unstrained structure and magnetic order, so another form may come lower under strain. Dipoles come from the stress less the perfect supercell's, averaged over the defect's own symmetry.", "known_error": "This kind missed its check against measurements. The main methods missed five measured migration volumes, all small and four of them in metals, by 93% of their mean size on average, and one in its sign. PBEsol came within 15% on average of ten activation volumes of diffusion in Cu, Ag, Au and Al, but those are mostly the vacancy's formation. Five interstitials' anisotropies at rest in bcc metals came within 4% on average, though four were measured only as one range. No compound or saddle's anisotropy was checked. The k-mesh suits the barrier and the migration volume, in which its error mostly cancels, but is coarse for each state's own relaxation volume and dipole. ", "definitions": "Strain and stress are positive in tension. The conventional cell's a lies along x and its b in the plane of x and y, and tensors are listed as xx, yy, zz, yz, xz and xy. The elastic dipole is minus the formation energy's slope in the strain, with the atoms' chemical potentials fixed. The relaxation volume is that energy's slope in the pressure, where 1 Å³ is 6.24 meV/GPa. It's the crystal's change of volume at a fixed number of sites. An atom's listed neighbours are only its nearest, and may leave out bonds that are over about a tenth longer. So these volumes and the series leave out the new site that a vacancy's atom may take elsewhere, which its formation volume and enthalpy would include. The barrier is the saddle's energy over the lowest form's, which needn't lie beside it, and leaves out the defect's formation. The migration dipole is the saddle's less the mean over the lowest form's orientations, and a positive migration volume means that pressure raises the barrier. Under biaxial strain the crystal is a film on the named plane with a free face, and under uniaxial stress a bar along the named direction with free sides, both by linear elasticity. Slopes are for the printed orientation under each equivalent plane or direction. The series takes at each sign the one that lowers the energy most, as if the defect could turn, and does so for the form and the saddle separately, so it gives the easiest copy of this hop, which needn't be enough for long-range travel. The barrier's slopes hold only while a strain splits the lowest form's orientations by less than kT.", "notes": ["Another form lay within 0.15 eV of the lowest, and could fall below it under strain."], "host_crystal": {"space_group": "Fm-3m", "a_b_c_Å": {"PBEsol": [3.78, 3.78, 3.78], "r²SCAN": [3.8, 3.8, 3.8], "RPBE": [3.853, 3.853, 3.853]}, "volume_per_atom_Å3": {"PBEsol": 13.5, "r²SCAN": 13.72, "RPBE": 14.3}, "bulk_modulus_GPa": {"PBEsol": 296, "r²SCAN": 282, "RPBE": 239}, "elastic_constants_in_PBEsol_GPa": {"C11": 473, "C12": 208, "C44": 214}}, "lowest_form": {"structure_in_PBEsol": {"point_group_within_0.04_Å": "mm2", "in_words": "One Nb has 11 Rh at 2.62 to 2.74 Å, and lies on a site of Rh, which in the perfect crystal has 12 neighbours at a mean 2.67 Å. A site of Rh, which in the perfect crystal has 12 neighbours at a mean 2.67 Å, is empty, with 1 Nb at 2.57 Å and 11 Rh at 2.63 to 2.65 Å from its middle.", "nearest_atoms_Å": ["Nb -0.91 -0.91 0.00", "Rh 0.91 -0.96 1.88", "Rh -0.96 0.91 1.88", "Rh 0.91 -0.96 -1.88", "Rh -0.96 0.91 -1.88", "Rh -0.95 2.76 0.00", "Rh 2.76 -0.95 0.00", "Rh 0.91 2.77 1.87", "Rh 2.77 0.91 1.87", "Rh 0.91 2.77 -1.87", "Rh 2.77 0.91 -1.87", "Rh 2.78 2.78 0.00", "Rh -2.86 0.92 0.00", "Rh 0.92 -2.86 0.00", "Rh -2.87 -0.98 1.89", "Rh -0.98 -2.87 1.89", "Rh -2.87 -0.98 -1.89", "Rh -0.98 -2.87 -1.89", "Rh -2.85 -2.85 0.00"]}, "Bader_charges_and_volumes_in_PBEsol": "Nb +1.38 e and 12.2 Å³", "elastic_dipole_eV": {"PBEsol": [-3.4, -3.4, -2.1, 0.0, 0.0, -1.4], "r²SCAN": [-3.2, -3.2, -2.1, 0.0, 0.0, -1.4], "RPBE": [-2.9, -2.9, -1.9, 0.0, 0.0, -1.1]}, "relaxation_volume_Å3": {"PBEsol": -1.6, "r²SCAN": -1.6, "RPBE": -1.7}}, "saddle": {"structure_in_PBEsol": {"point_group_within_0.04_Å": "m", "in_words": "One Nb has 12 Rh at 2.61 to 2.86 Å, and lies on a site of Rh, which in the perfect crystal has 12 neighbours at a mean 2.67 Å. One Rh lies between the sites, with 4 Rh at 2.45 to 2.46 Å. A site of Rh, which in the perfect crystal has 12 neighbours at a mean 2.67 Å, is empty, with 1 Nb at 2.55 Å and 10 Rh at 2.58 to 2.81 Å from its middle. A site of Rh, which in the perfect crystal has 12 neighbours at a mean 2.67 Å, is empty, with 11 Rh at 2.56 to 2.81 Å from its middle.", "nearest_atoms_Å": ["Nb -2.06 -0.65 0.00", "Rh 0.67 0.21 0.00", "Rh 1.67 1.18 2.02", "Rh 1.67 1.18 -2.02", "Rh -0.28 -0.76 2.05", "Rh -0.28 -0.76 -2.05", "Rh -0.19 -2.52 0.00", "Rh 1.59 2.96 0.00", "Rh 3.46 1.12 0.00", "Rh -2.12 1.16 1.89", "Rh -2.12 1.16 -1.89", "Rh -2.12 3.02 0.00", "Rh 3.50 -2.59 0.00", "Rh -0.26 3.03 1.88", "Rh 3.51 -0.74 1.88", "Rh -0.26 3.03 -1.88", "Rh 3.51 -0.74 -1.88", "Rh 1.65 -2.60 1.88", "Rh 1.65 -2.60 -1.88", "Rh -4.02 1.17 0.00"]}, "Bader_charges_and_volumes_in_PBEsol": "Nb +1.37 e and 12.0 Å³; Rh -0.02 e and 16.3 Å³", "elastic_dipole_eV": {"PBEsol": [-1.2, -3.6, 11.5, 0.0, 0.0, -2.2], "r²SCAN": [-0.6, -3.1, 11.0, 0.0, 0.0, -2.4], "RPBE": [-0.8, -2.9, 10.1, 0.0, 0.0, -2.0]}, "relaxation_volume_Å3": {"PBEsol": 1.2, "r²SCAN": 1.4, "RPBE": 1.4}}, "hop": {"largest_moves_between_its_ends": "Rh by (-1.8, 1.9, 0.0) Å", "barrier_eV": {"PBEsol": 2.01, "r²SCAN": 1.9, "RPBE": 1.74}, "migration_dipole_eV": {"PBEsol": [1.8, -0.6, 14.5, 0.0, 0.0, -2.2], "r²SCAN": [2.2, -0.2, 13.9, 0.0, 0.0, -2.4], "RPBE": [1.8, -0.3, 12.7, 0.0, 0.0, -2.0]}, "migration_volume_Å3": {"PBEsol": 2.8, "r²SCAN": 3.0, "RPBE": 3.2}, "slopes_of_the_barrier": {"meV_per_%_of_biaxial_strain": {"(1 1 1), (1 1 -1)": {"PBEsol": -99, "r²SCAN": -101, "RPBE": -90}, "(1 -1 -1), (1 -1 1)": {"PBEsol": -55, "r²SCAN": -52, "RPBE": -50}}, "meV_per_%_of_strain_under_uniaxial_stress": {"[1 0 0]": {"PBEsol": 24, "r²SCAN": 20, "RPBE": 19}, "[0 1 0]": {"PBEsol": 55, "r²SCAN": 52, "RPBE": 46}, "[0 0 1]": {"PBEsol": -141, "r²SCAN": -132, "RPBE": -122}}}, "classical_rates_with_an_assumed_prefactor_of_1e13_per_s": {"at_400_°C": {"log10_of_hops_per_s": {"PBEsol": -2.1, "r²SCAN": -1.2, "RPBE": 0.0}, "factor_at_1_GPa_of_pressure": {"PBEsol": 0.74, "r²SCAN": 0.72, "RPBE": 0.71}, "range_of_the_methods_in_decades": 2.0}}}, "agreement_of_the_methods": "Each of the defect's volumes and slopes has 3 methods. Of the 8 that aren't close to zero, they agree on every sign, and their range is a median 12% of the largest size.", "series_in_PBEsol": {"hydrostatic_pressure": {"volume_change_%": [-1.5, 0.0, 1.5], "pressure_GPa": [4.63, 0.0, -4.26], "lowest_form": {"mean_distance_from_Nb_to_its_11_nearest_Rh_Å": [2.665, 2.678, 2.691], "mean_distance_from_an_empty_site_of_Rh_to_its_neighbours_Å": [2.619, 2.635, 2.652]}, "saddle": {"mean_distance_from_Nb_to_its_12_nearest_Rh_Å": [2.698, 2.711, 2.724], "mean_distance_from_an_empty_site_of_Rh_to_its_neighbours_less_any_that_has_left_its_site_Å": [2.671, 2.687, 2.703]}, "barrier_eV": [2.094, 2.014, 1.936]}, "biaxial_strain_on_(1 1 1)_unless_another_is_named": {"strain_%": [-2.0, -1.0, 0.0, 1.0, 2.0], "stress_GPa": [-14.8, -6.96, 0.0, 6.14, 11.53], "volume_change_per_unit_strain": 1.47, "lowest_form": {"plane": ["(1 -1 -1)", "(1 -1 -1)", null, "(1 1 1)", "(1 1 1)"], "mean_distance_from_Nb_to_its_11_nearest_Rh_Å": [2.656, 2.667, 2.678, 2.692, 2.707], "mean_distance_from_an_empty_site_of_Rh_to_its_neighbours_Å": [2.603, 2.619, 2.635, 2.651, 2.668]}, "saddle": {"plane": ["(1 -1 -1)", "(1 -1 -1)", null, "(1 1 1)", "(1 1 1)"], "mean_distance_from_Nb_to_its_12_nearest_Rh_Å": [2.687, 2.699, 2.711, 2.725, 2.739], "mean_distance_from_an_empty_site_of_Rh_to_its_neighbours_less_any_that_has_left_its_site_Å": [2.655, 2.67, 2.687, 2.701, 2.716]}, "barrier_eV": [2.096, 2.07, 2.014, 1.923, 1.821]}, "uniaxial_stress_along_[1 0 0]_unless_another_is_named": {"strain_%": [-1.0, 0.0, 1.0], "stress_GPa": [-3.49, 0.0, 3.43], "volume_change_per_unit_strain": 0.39, "lowest_form": {"direction": ["[1 0 0]", null, "[0 0 1]"], "mean_distance_from_Nb_to_its_11_nearest_Rh_Å": [2.676, 2.678, 2.684], "mean_distance_from_an_empty_site_of_Rh_to_its_neighbours_Å": [2.631, 2.635, 2.64]}, "saddle": {"direction": ["[0 1 0]", null, "[0 0 1]"], "mean_distance_from_Nb_to_its_12_nearest_Rh_Å": [2.71, 2.711, 2.715], "mean_distance_from_an_empty_site_of_Rh_to_its_neighbours_less_any_that_has_left_its_site_Å": [2.683, 2.687, 2.692]}, "barrier_eV": [1.959, 2.014, 1.885]}}, "run_times": ["PBEsol relaxation and search for lower states of the perfect supercell, in the DFT code (108 atoms): 56 s on 32 vCPUs (AMD EPYC).", "PBEsol relaxation and search for lower states, in the DFT code (107 atoms): 824 s on 32 vCPUs (AMD EPYC 9755).", "PBEsol relaxations and searches for lower states under strain of the perfect supercell, in the DFT code, 6 runs (108 atoms): 118 to 421 s each on 32 vCPUs (AMD EPYC).", "PBEsol relaxations and searches for lower states under strain, in the DFT code, 3 runs (107 atoms): 1,022 to 6,790 s each on 32 vCPUs (AMD EPYC, Intel Xeon).", "PBEsol saddle search, in the DFT code (107 atoms): 718 s on 32 vCPUs (AMD EPYC 9755).", "PBEsol saddle search and search for lower states, in the DFT code (107 atoms): 984 s on 32 vCPUs (AMD EPYC 9755).", "PBEsol saddle searches and searches for lower states under strain, in the DFT code, 3 runs (107 atoms): 1,948 to 4,858 s each on 32 vCPUs (AMD EPYC 9755, Intel Xeon).", "r²SCAN relaxation and search for lower states of the perfect supercell, in the DFT code (108 atoms): 114 s on 32 vCPUs (AMD EPYC).", "r²SCAN relaxation and search for lower states, in the DFT code (107 atoms): 1,529 s on 32 vCPUs (Intel Xeon).", "r²SCAN saddle search and search for lower states, in the DFT code (107 atoms): 1,439 s on 32 vCPUs (Intel Xeon).", "RPBE relaxation and search for lower states of the perfect supercell, in the DFT code (108 atoms): 70 s on 32 vCPUs (AMD EPYC).", "RPBE relaxation and search for lower states, in the DFT code (107 atoms): 1,165 s on 32 vCPUs (Intel Xeon).", "RPBE saddle search and search for lower states, in the DFT code (107 atoms): 1,966 s on 32 vCPUs (Intel Xeon)."]}